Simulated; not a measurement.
{"formula": "Li4CaB10O16(OH)4", "space_group": "Pnc2", "property": "orbital make-up of the electronic states", "method": {"name": "r²SCAN, with Löwdin's projections of the states", "program": "our DFT code", "known_error": "In our tests on 61 crystals, our DFT code and VASP agreed within 0.05 eV on a centre and 1 point on a share nine times in ten, but another choice of orbitals often changes a share by 10 to 60% of itself, and typically moves a centre by 0.1 eV, or by 0.3 for an early metal's d and 0.7 for a metal's p."}, "notes": ["Our DFT code projects the states on free atoms' orbitals, made orthogonal by Löwdin's method, and our own script averages over energy, so counts and shares are approximate.", "A shell's centre is the mean energy of the middle 80% of its filled states, over all its element's atoms, and its marks are the means around their 10% and 90% points. Its count includes its share of the bonds, so a formally empty shell has one too.", "What a shell has below the lowest energy that is counted, as in the 2s bands of N, O and F, is left out, so its count can be short.", "Energies are from the valence-band top, and states are counted down to −12 eV. A shell may have gaps between its marks, so its centre is a mean and needn't be a level. Weight in a distant band can pull a mark far out, and the centre too.", "The shares of the highest filled and the lowest empty state are means over any states that are degenerate with them. Those within 0.3 eV can differ, since a flatter band nearby can outweigh that state.", "The empty d shell of Ca is projected on for the shares, and not for the counts.", "The d shell of Ca is wide enough to take in part of the neighbours' states, so its weight in the filled states can be too high.", "The remaining notes are on the crystal's structure and ground state.", "The gap in r²SCAN is typically 20 to 30% too narrow, by our tests."], "caution": "Some of these results are doubtful; see the notes after them.", "values": {"filled_shells": {"H 1s": {"electrons_per_atom": 0.3, "centre_eV": -6.39, "lower_mark_eV": -8.4, "upper_mark_eV": -3.4}, "B 2p": {"electrons_per_atom": 1.1, "centre_eV": -5.28, "lower_mark_eV": -7.6, "upper_mark_eV": -2.5}, "O 2p": {"electrons_per_atom": 5.0, "centre_eV": -3.16, "lower_mark_eV": -7.3, "upper_mark_eV": -0.7}}, "shares_within_0.3_eV_of_the_valence_band_top_percent": {"O 2p": 97, "B 2p": 1, "the rest": 2}, "shares_within_0.3_eV_of_the_conduction_band_bottom_percent": {"H 1s": 29, "O 2p": 9, "B 2p": 6, "Ca 3d": 5, "the rest": 52}, "shares_of_the_highest_filled_state_percent": {"O 2p": 98, "B 2p": 1, "the rest": 1}, "shares_of_the_lowest_empty_state_percent": {"H 1s": 28, "O 2p": 7, "B 2p": 4, "Ca 3d": 4, "the rest": 57}}, "structure": {"cell": {"a": 8.284, "b": 8.793, "c": 9.335}, "sites": [["Li", "4c", 0.1767, 0.057, 0], ["Li", "4c", 0.3246, 0.5464, 0.1907], ["Ca", "2a", 0, 0, 0.372], ["H", "4c", 0.3194, 0.1211, 0.3649], ["H", "4c", 0.3147, 0.6475, 0.7686], ["B", "2a", 0, 0, 0.7206], ["B", "2b", 0.5, 0, 0.9676], ["B", "4c", 0.0714, 0.7484, 0.608], ["B", "4c", 0.1821, 0.225, 0.752], ["B", "4c", 0.3165, 0.7231, 0.4516], ["B", "4c", 0.4304, 0.2399, 0.0945], ["O", "4c", 0.0665, 0.1811, 0.1611], ["O", "4c", 0.0976, 0.5976, 0.1191], ["O", "4c", 0.1016, 0.0932, 0.8077], ["O", "4c", 0.1779, 0.6606, 0.5354], ["O", "4c", 0.2193, 0.1753, 0.3747], ["O", "4c", 0.2441, 0.6685, 0.8481], ["O", "4c", 0.3257, 0.1752, 0.6744], ["O", "4c", 0.3944, 0.0925, 0.0641], ["O", "4c", 0.399, 0.5996, 0.3815], ["O", "4c", 0.4277, 0.6935, 0.051]], "relaxed_in": "r²SCAN", "starting_structure": "a calculated one from the Materials Project"}, "ground_state": {"method": "r²SCAN", "program": "our DFT code", "energy_above_hull_meV_per_atom": 2, "magnetic_order": "none"}, "notes_on_the_results": {"notes": ["The rest of the states lies in shells that aren't named, such as most elements' outer s, or in no orbital, as between the atoms. At the conduction-band bottom it is so large that the named shells are a poor description. Most metals' empty p shells aren't projected on, so their neighbours' counts and shares take in part of that weight."]}, "run_times": {"this_property": ["Our DFT code, r²SCAN single point with density of states, 2 runs (78 atoms, 3×3×3 k-mesh, 294-point k-mesh for the density of states): 4.1 to 6.4 min each on 16 vCPUs.", "Of these, the runs added for the analysis of the shells (methods run: r²SCAN) used 66 vCPU-minutes.", "Of these, the runs added for the analysis of the band edges (methods run: r²SCAN) used 1.7 vCPU-hours.", "A calculation may also rest on runs that weren't added for it."]}}